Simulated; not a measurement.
{"series": "dissociative adsorption, as the cover of the other sites changes (reaction: H₂O(g) → OH* + H*; crystal: Si; face: (001)-2×1; at the two atoms of one dimer (bare Si and bare Ge))", "what_changes": "the cover of the other sites", "about": "These values are gathered from the members' own records, and the series may have further members that aren't given here. A pair of members is compared in the methods that have both. The methods disagree on it if two put it in opposite orders, each by more than any stated margin, and it's otherwise too close to tell if one is within that margin. Signs are counted likewise. A percentage is null where the mean size is within the margin. Agreement between methods doesn't show that they're right.", "quantities": [{"quantity": "the barrier from the lowest earlier minimum on the surface to the saddle, in eV", "methods_and_checks": [{"for": ["H"], "about": "Plane-wave PAW DFT on slabs in the DFT code, with no zero-point terms. A learned potential proposed the structures, r²SCAN+rVV10 converged them, and any other method is a single point on those. This sort of step missed our check against measurements. Against 3 measured activation energies of hydrides' and HCl's sticking on Si(001) and Ge(001), with zero-point terms added and the lowest of our mechanisms for each, r²SCAN+rVV10 was off by 0.33 eV on average (98% of their mean size), and too low in each. On the same structures the error was 0.26 eV (77%) in HSE06-D3(BJ), 0.21 eV (62%) in rev-vdW-DF2, 0.19 eV (57%) in RPBE. An apparent activation energy of sticking is only a rough measure of the saddle's energy from the gas. RPBE has no dispersion term, so can put a state that dispersion binds, as it does a large adsorbed molecule, far too high. The methods' agreement is therefore also counted without it. A value “on a cluster” is a hybrid's on the slab, corrected to the named method on a cluster that is cut from it, and so isn't independent of that hybrid's."}, {"for": ["none"], "about": "Plane-wave PAW DFT on slabs in the DFT code, with no zero-point terms. A learned potential proposed the structures, r²SCAN+rVV10 converged them, and any other method is a single point on those. This sort of step missed our check against measurements. Against 3 measured activation energies of hydrides' and HCl's sticking on Si(001) and Ge(001), with zero-point terms added and the lowest of our mechanisms for each, r²SCAN+rVV10 was off by 0.33 eV on average (98% of their mean size), and too low in each. On the same structures the error was 0.26 eV (77%) in HSE06-D3(BJ), 0.21 eV (62%) in rev-vdW-DF2, 0.19 eV (57%) in RPBE. An apparent activation energy of sticking is only a rough measure of the saddle's energy from the gas. RPBE has no dispersion term, so can put a state that dispersion binds, as it does a large adsorbed molecule, far too high. The methods' agreement is therefore also counted without it."}], "members": [{"member": "H", "r²SCAN+rVV10": 0.33, "CCSD(T) on a cluster": 0.48, "HSE06-D3(BJ)": 0.44, "rev-vdW-DF2": 0.37, "RPBE": 0.43, "ωB97M-V": 0.52}, {"member": "none", "r²SCAN+rVV10": 0.53, "HSE06-D3(BJ)": 0.67, "rev-vdW-DF2": 0.55, "RPBE": 0.61}], "agreement": {"margin": 0.03, "all methods but CCSD(T) on a cluster and RPBE": {"on_each_member's_sign": {"agree": 2, "disagree": 0}, "on_each_pair's_order": {"agree": 1, "disagree": 0}}, "all methods": {"on_each_member's_sign": {"agree": 2, "disagree": 0}, "on_each_pair's_order": {"agree": 1, "disagree": 0}}, "HSE06-D3(BJ) against r²SCAN+rVV10": {"on_each_member's_sign": {"agree": 2, "disagree": 0}, "on_each_pair's_order": {"agree": 1, "disagree": 0}, "mean_difference": 0.125, "mean_absolute_difference_as_percent_of_the_mean_size": 29.1, "mean_absolute_difference_in_changes_between_members_as_percent_of_their_mean_size": 15.0}, "rev-vdW-DF2 against r²SCAN+rVV10": {"on_each_member's_sign": {"agree": 2, "disagree": 0}, "on_each_pair's_order": {"agree": 1, "disagree": 0}, "mean_difference": 0.03, "mean_absolute_difference_as_percent_of_the_mean_size": 7.0, "mean_absolute_difference_in_changes_between_members_as_percent_of_their_mean_size": 10.0}, "RPBE against r²SCAN+rVV10": {"on_each_member's_sign": {"agree": 2, "disagree": 0}, "on_each_pair's_order": {"agree": 1, "disagree": 0}, "mean_difference": 0.09, "mean_absolute_difference_as_percent_of_the_mean_size": 20.9, "mean_absolute_difference_in_changes_between_members_as_percent_of_their_mean_size": 10.0}}}, {"quantity": "the largest rise on the whole way from the reactants to the products, any desorption included, in eV", "methods_and_checks": [{"for": ["H"], "about": "Plane-wave PAW DFT on slabs in the DFT code, with no zero-point terms. A learned potential proposed the structures, r²SCAN+rVV10 converged them, and any other method is a single point on those. This sort of step missed our check against measurements. Against 3 measured activation energies of hydrides' and HCl's sticking on Si(001) and Ge(001), with zero-point terms added and the lowest of our mechanisms for each, r²SCAN+rVV10 was off by 0.33 eV on average (98% of their mean size), and too low in each. On the same structures the error was 0.26 eV (77%) in HSE06-D3(BJ), 0.21 eV (62%) in rev-vdW-DF2, 0.19 eV (57%) in RPBE. An apparent activation energy of sticking is only a rough measure of the saddle's energy from the gas. RPBE has no dispersion term, so can put a state that dispersion binds, as it does a large adsorbed molecule, far too high. The methods' agreement is therefore also counted without it. A value “on a cluster” is a hybrid's on the slab, corrected to the named method on a cluster that is cut from it, and so isn't independent of that hybrid's."}, {"for": ["none"], "about": "Plane-wave PAW DFT on slabs in the DFT code, with no zero-point terms. A learned potential proposed the structures, r²SCAN+rVV10 converged them, and any other method is a single point on those. This sort of step missed our check against measurements. Against 3 measured activation energies of hydrides' and HCl's sticking on Si(001) and Ge(001), with zero-point terms added and the lowest of our mechanisms for each, r²SCAN+rVV10 was off by 0.33 eV on average (98% of their mean size), and too low in each. On the same structures the error was 0.26 eV (77%) in HSE06-D3(BJ), 0.21 eV (62%) in rev-vdW-DF2, 0.19 eV (57%) in RPBE. An apparent activation energy of sticking is only a rough measure of the saddle's energy from the gas. RPBE has no dispersion term, so can put a state that dispersion binds, as it does a large adsorbed molecule, far too high. The methods' agreement is therefore also counted without it."}], "members": [{"member": "H", "r²SCAN+rVV10": 0.33, "CCSD(T) on a cluster": 0.48, "HSE06-D3(BJ)": 0.44, "rev-vdW-DF2": 0.37, "RPBE": 0.43, "ωB97M-V": 0.52}, {"member": "none", "r²SCAN+rVV10": 0.53, "HSE06-D3(BJ)": 0.67, "rev-vdW-DF2": 0.55, "RPBE": 0.61}], "agreement": {"margin": 0.03, "all methods but CCSD(T) on a cluster and RPBE": {"on_each_member's_sign": {"agree": 2, "disagree": 0}, "on_each_pair's_order": {"agree": 1, "disagree": 0}}, "all methods": {"on_each_member's_sign": {"agree": 2, "disagree": 0}, "on_each_pair's_order": {"agree": 1, "disagree": 0}}, "HSE06-D3(BJ) against r²SCAN+rVV10": {"on_each_member's_sign": {"agree": 2, "disagree": 0}, "on_each_pair's_order": {"agree": 1, "disagree": 0}, "mean_difference": 0.125, "mean_absolute_difference_as_percent_of_the_mean_size": 29.1, "mean_absolute_difference_in_changes_between_members_as_percent_of_their_mean_size": 15.0}, "rev-vdW-DF2 against r²SCAN+rVV10": {"on_each_member's_sign": {"agree": 2, "disagree": 0}, "on_each_pair's_order": {"agree": 1, "disagree": 0}, "mean_difference": 0.03, "mean_absolute_difference_as_percent_of_the_mean_size": 7.0, "mean_absolute_difference_in_changes_between_members_as_percent_of_their_mean_size": 10.0}, "RPBE against r²SCAN+rVV10": {"on_each_member's_sign": {"agree": 2, "disagree": 0}, "on_each_pair's_order": {"agree": 1, "disagree": 0}, "mean_difference": 0.09, "mean_absolute_difference_as_percent_of_the_mean_size": 20.9, "mean_absolute_difference_in_changes_between_members_as_percent_of_their_mean_size": 10.0}}}, {"quantity": "the saddle's energy from the gas, in eV", "methods_and_checks": [{"for": ["H"], "about": "Plane-wave PAW DFT on slabs in the DFT code, with no zero-point terms. A learned potential proposed the structures, r²SCAN+rVV10 converged them, and any other method is a single point on those. This sort of step missed our check against measurements. Against 3 measured activation energies of hydrides' and HCl's sticking on Si(001) and Ge(001), with zero-point terms added and the lowest of our mechanisms for each, r²SCAN+rVV10 was off by 0.33 eV on average (98% of their mean size), and too low in each. On the same structures the error was 0.26 eV (77%) in HSE06-D3(BJ), 0.21 eV (62%) in rev-vdW-DF2, 0.19 eV (57%) in RPBE. An apparent activation energy of sticking is only a rough measure of the saddle's energy from the gas. RPBE has no dispersion term, so can put a state that dispersion binds, as it does a large adsorbed molecule, far too high. The methods' agreement is therefore also counted without it. A value “on a cluster” is a hybrid's on the slab, corrected to the named method on a cluster that is cut from it, and so isn't independent of that hybrid's."}, {"for": ["none"], "about": "Plane-wave PAW DFT on slabs in the DFT code, with no zero-point terms. A learned potential proposed the structures, r²SCAN+rVV10 converged them, and any other method is a single point on those. This sort of step missed our check against measurements. Against 3 measured activation energies of hydrides' and HCl's sticking on Si(001) and Ge(001), with zero-point terms added and the lowest of our mechanisms for each, r²SCAN+rVV10 was off by 0.33 eV on average (98% of their mean size), and too low in each. On the same structures the error was 0.26 eV (77%) in HSE06-D3(BJ), 0.21 eV (62%) in rev-vdW-DF2, 0.19 eV (57%) in RPBE. An apparent activation energy of sticking is only a rough measure of the saddle's energy from the gas. RPBE has no dispersion term, so can put a state that dispersion binds, as it does a large adsorbed molecule, far too high. The methods' agreement is therefore also counted without it."}], "members": [{"member": "H", "r²SCAN+rVV10": -0.47, "CCSD(T) on a cluster": -0.28, "HSE06-D3(BJ)": -0.31, "rev-vdW-DF2": -0.3, "RPBE": 0.09, "ωB97M-V": -0.36}, {"member": "none", "r²SCAN+rVV10": -0.42, "HSE06-D3(BJ)": -0.22, "rev-vdW-DF2": -0.23, "RPBE": 0.17}], "agreement": {"margin": 0.03, "all methods but CCSD(T) on a cluster and RPBE": {"on_each_member's_sign": {"agree": 2, "disagree": 0}, "on_each_pair's_order": {"agree": 1, "disagree": 0}}, "all methods": {"on_each_member's_sign": {"agree": 0, "disagree": 2}, "on_each_pair's_order": {"agree": 1, "disagree": 0}}, "HSE06-D3(BJ) against r²SCAN+rVV10": {"on_each_member's_sign": {"agree": 2, "disagree": 0}, "on_each_pair's_order": {"agree": 1, "disagree": 0}, "mean_difference": 0.18, "mean_absolute_difference_as_percent_of_the_mean_size": 40.4, "mean_absolute_difference_in_changes_between_members_as_percent_of_their_mean_size": 80.0}, "rev-vdW-DF2 against r²SCAN+rVV10": {"on_each_member's_sign": {"agree": 2, "disagree": 0}, "on_each_pair's_order": {"agree": 1, "disagree": 0}, "mean_difference": 0.18, "mean_absolute_difference_as_percent_of_the_mean_size": 40.4, "mean_absolute_difference_in_changes_between_members_as_percent_of_their_mean_size": 40.0}, "RPBE against r²SCAN+rVV10": {"on_each_member's_sign": {"agree": 0, "disagree": 2}, "on_each_pair's_order": {"agree": 1, "disagree": 0}, "mean_difference": 0.575, "mean_absolute_difference_as_percent_of_the_mean_size": 129.2, "mean_absolute_difference_in_changes_between_members_as_percent_of_their_mean_size": 60.0}}}, {"quantity": "the adsorption energy, in eV", "methods_and_checks": [{"for": ["H"], "about": "Plane-wave PAW DFT on slabs in the DFT code, with no zero-point terms. A learned potential proposed the structures, r²SCAN+rVV10 converged them, and any other method is a single point on those. This sort of step missed our check against measurements. Against 3 measured activation energies of hydrides' and HCl's sticking on Si(001) and Ge(001), with zero-point terms added and the lowest of our mechanisms for each, r²SCAN+rVV10 was off by 0.33 eV on average (98% of their mean size), and too low in each. On the same structures the error was 0.26 eV (77%) in HSE06-D3(BJ), 0.21 eV (62%) in rev-vdW-DF2, 0.19 eV (57%) in RPBE. An apparent activation energy of sticking is only a rough measure of the saddle's energy from the gas. RPBE has no dispersion term, so can put a state that dispersion binds, as it does a large adsorbed molecule, far too high. The methods' agreement is therefore also counted without it. A value “on a cluster” is a hybrid's on the slab, corrected to the named method on a cluster that is cut from it, and so isn't independent of that hybrid's."}, {"for": ["none"], "about": "Plane-wave PAW DFT on slabs in the DFT code, with no zero-point terms. A learned potential proposed the structures, r²SCAN+rVV10 converged them, and any other method is a single point on those. This sort of step missed our check against measurements. Against 3 measured activation energies of hydrides' and HCl's sticking on Si(001) and Ge(001), with zero-point terms added and the lowest of our mechanisms for each, r²SCAN+rVV10 was off by 0.33 eV on average (98% of their mean size), and too low in each. On the same structures the error was 0.26 eV (77%) in HSE06-D3(BJ), 0.21 eV (62%) in rev-vdW-DF2, 0.19 eV (57%) in RPBE. An apparent activation energy of sticking is only a rough measure of the saddle's energy from the gas. RPBE has no dispersion term, so can put a state that dispersion binds, as it does a large adsorbed molecule, far too high. The methods' agreement is therefore also counted without it."}], "members": [{"member": "H", "r²SCAN+rVV10": -0.8, "CCSD(T) on a cluster": -0.76, "HSE06-D3(BJ)": -0.75, "rev-vdW-DF2": -0.67, "RPBE": -0.34, "ωB97M-V": -0.88}, {"member": "none", "r²SCAN+rVV10": -0.95, "HSE06-D3(BJ)": -0.88, "rev-vdW-DF2": -0.78, "RPBE": -0.43}], "agreement": {"margin": 0.03, "all methods but CCSD(T) on a cluster and RPBE": {"on_each_member's_sign": {"agree": 2, "disagree": 0}, "on_each_pair's_order": {"agree": 1, "disagree": 0}}, "all methods": {"on_each_member's_sign": {"agree": 2, "disagree": 0}, "on_each_pair's_order": {"agree": 1, "disagree": 0}}, "HSE06-D3(BJ) against r²SCAN+rVV10": {"on_each_member's_sign": {"agree": 2, "disagree": 0}, "on_each_pair's_order": {"agree": 1, "disagree": 0}, "mean_difference": 0.06, "mean_absolute_difference_as_percent_of_the_mean_size": 6.9, "mean_absolute_difference_in_changes_between_members_as_percent_of_their_mean_size": 13.3}, "rev-vdW-DF2 against r²SCAN+rVV10": {"on_each_member's_sign": {"agree": 2, "disagree": 0}, "on_each_pair's_order": {"agree": 1, "disagree": 0}, "mean_difference": 0.15, "mean_absolute_difference_as_percent_of_the_mean_size": 17.1, "mean_absolute_difference_in_changes_between_members_as_percent_of_their_mean_size": 26.7}, "RPBE against r²SCAN+rVV10": {"on_each_member's_sign": {"agree": 2, "disagree": 0}, "on_each_pair's_order": {"agree": 1, "disagree": 0}, "mean_difference": 0.49, "mean_absolute_difference_as_percent_of_the_mean_size": 56.0, "mean_absolute_difference_in_changes_between_members_as_percent_of_their_mean_size": 40.0}}}, {"quantity": "the reaction energy, in eV", "methods_and_checks": [{"for": ["H"], "about": "Plane-wave PAW DFT on slabs in the DFT code, with no zero-point terms. A learned potential proposed the structures, r²SCAN+rVV10 converged them, and any other method is a single point on those. This sort of step missed our check against measurements. Against 3 measured activation energies of hydrides' and HCl's sticking on Si(001) and Ge(001), with zero-point terms added and the lowest of our mechanisms for each, r²SCAN+rVV10 was off by 0.33 eV on average (98% of their mean size), and too low in each. On the same structures the error was 0.26 eV (77%) in HSE06-D3(BJ), 0.21 eV (62%) in rev-vdW-DF2, 0.19 eV (57%) in RPBE. An apparent activation energy of sticking is only a rough measure of the saddle's energy from the gas. RPBE has no dispersion term, so can put a state that dispersion binds, as it does a large adsorbed molecule, far too high. The methods' agreement is therefore also counted without it. A value “on a cluster” is a hybrid's on the slab, corrected to the named method on a cluster that is cut from it, and so isn't independent of that hybrid's."}, {"for": ["none"], "about": "Plane-wave PAW DFT on slabs in the DFT code, with no zero-point terms. A learned potential proposed the structures, r²SCAN+rVV10 converged them, and any other method is a single point on those. This sort of step missed our check against measurements. Against 3 measured activation energies of hydrides' and HCl's sticking on Si(001) and Ge(001), with zero-point terms added and the lowest of our mechanisms for each, r²SCAN+rVV10 was off by 0.33 eV on average (98% of their mean size), and too low in each. On the same structures the error was 0.26 eV (77%) in HSE06-D3(BJ), 0.21 eV (62%) in rev-vdW-DF2, 0.19 eV (57%) in RPBE. An apparent activation energy of sticking is only a rough measure of the saddle's energy from the gas. RPBE has no dispersion term, so can put a state that dispersion binds, as it does a large adsorbed molecule, far too high. The methods' agreement is therefore also counted without it."}], "members": [{"member": "H", "r²SCAN+rVV10": -2.44, "CCSD(T) on a cluster": -2.43, "HSE06-D3(BJ)": -2.29, "rev-vdW-DF2": -2.09, "RPBE": -1.77, "ωB97M-V": -2.52}, {"member": "none", "r²SCAN+rVV10": -2.29, "HSE06-D3(BJ)": -2.11, "rev-vdW-DF2": -1.93, "RPBE": -1.58}], "agreement": {"margin": 0.03, "all methods but CCSD(T) on a cluster and RPBE": {"on_each_member's_sign": {"agree": 2, "disagree": 0}, "on_each_pair's_order": {"agree": 1, "disagree": 0}}, "all methods": {"on_each_member's_sign": {"agree": 2, "disagree": 0}, "on_each_pair's_order": {"agree": 1, "disagree": 0}}, "HSE06-D3(BJ) against r²SCAN+rVV10": {"on_each_member's_sign": {"agree": 2, "disagree": 0}, "on_each_pair's_order": {"agree": 1, "disagree": 0}, "mean_difference": 0.165, "mean_absolute_difference_as_percent_of_the_mean_size": 7.0, "mean_absolute_difference_in_changes_between_members_as_percent_of_their_mean_size": 20.0}, "rev-vdW-DF2 against r²SCAN+rVV10": {"on_each_member's_sign": {"agree": 2, "disagree": 0}, "on_each_pair's_order": {"agree": 1, "disagree": 0}, "mean_difference": 0.355, "mean_absolute_difference_as_percent_of_the_mean_size": 15.0, "mean_absolute_difference_in_changes_between_members_as_percent_of_their_mean_size": 6.7}, "RPBE against r²SCAN+rVV10": {"on_each_member's_sign": {"agree": 2, "disagree": 0}, "on_each_pair's_order": {"agree": 1, "disagree": 0}, "mean_difference": 0.69, "mean_absolute_difference_as_percent_of_the_mean_size": 29.2, "mean_absolute_difference_in_changes_between_members_as_percent_of_their_mean_size": 26.7}}}]}